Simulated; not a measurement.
{"formula": "HfCo4Ni", "space_group": "F-43m", "property": "relaxed structure and formation energy", "method": {"name": "r²SCAN", "program": "dft", "known_error": "On magnetic metals in our tests, it missed measured formation enthalpies by 0.08 eV per atom and volumes by 2% on average. Its competing phases and elements may have used any of our builds. Put on one zero, their energies agreed within 0.13 meV per atom in nine of ten, but about one magnetic run in fifty ended in another state."}, "notes": ["A learned potential took the relaxation's first steps, and DFT finished it. No distortion of lower symmetry was looked for, except any that an order of spins or orbitals brings, so the crystal may be unstable against one.", "The values with spin–orbit coupling rest on a further run, with no atom moved and the spins started along c. All the others leave it out.", "The hull is built from a list of measured and predicted phases of these elements, in the same method. Most of those were relaxed by a learned potential and then loosely by DFT, which in a few left the potential's cell as it was.", "In our tests the cohesive energies of 22 transition metals missed by 0.4 eV per atom on average, and a compound carries its elements' errors in proportion.", "The states at the Fermi level are averaged over about 0.1 eV.", "The formation energy is relative to hcp Hf, ferromagnetic fcc Co (lower in r²SCAN than its usual form) and ferromagnetic fcc Ni.", "Our list of phases has no other structure of this formula, so none was compared.", "r²SCAN puts the magnetic metals Cr, Fe and Co too low in energy beside many of their compounds, so one that has been made can seem unstable, most of all where that element is among its competing phases. In our tests, the formation energies of CoSb, Co₂P, Zr₂Co, HfCo₂, FeGe, FeSi and Cr₃Si lay about 0.1 to 0.2 eV per atom above measured ones, but those of Pt's alloys with Cr or Fe (CrPt₃, FePt, FePt₃ and Fe₃Pt) lay about as far below.", "r²SCAN can give a metal moments that are too large, or that the real one lacks, and can choose the wrong order."], "structure": {"cell": {"a": 6.674}, "sites": [["Hf", "4a", 0, 0, 0], ["Co", "16e", 0.6244, 0.6244, 0.6244], ["Ni", "4c", 0.25, 0.25, 0.25]], "relaxed_in": "r²SCAN", "before_relaxation": {"source": "a calculated one from the Alexandria database", "space_group": "F-43m", "cell": {"a": 6.705}, "sites": [["Hf", "4a", 0, 0, 0], ["Co", "16e", 0.6238, 0.6238, 0.6238], ["Ni", "4c", 0.25, 0.25, 0.25]]}}, "values": {"formation_energy_eV_per_atom": -0.127, "energy_above_hull_meV_per_atom": 97, "cohesive_energy_eV_per_atom": 5.11, "band_gap_eV": 0.0, "states_at_fermi_level_per_eV_per_atom": 1.15, "unenhanced_sommerfeld_coefficient_mJ_per_K2_per_mol_of_atoms": 2.71, "density_g_per_cm3": 10.56, "volume_Å3_per_atom": 12.39, "magnetic_order": "ferromagnetic", "kind_of_order_is_decided_in_this_method": true, "net_moment_μB_per_formula_unit": 6.58, "formation_energy_with_spin_orbit_eV_per_atom": -0.13, "band_gap_with_spin_orbit_eV": 0.0, "states_at_fermi_level_with_spin_orbit_per_eV_per_atom": 1.14, "dimensions_of_bonding": 3, "is_polar": false, "nearest_neighbours_Å": {"Co–Co": 2.35, "Co–Ni": 2.77, "Hf–Co": 2.77}, "neighbours": {"Hf": "12 Co at 2.77 Å and 4 Ni at 2.89 Å", "Co": "6 Co (3 at 2.35 and 3 at 2.37 Å), 3 Ni at 2.77 Å and 3 Hf at 2.77 Å [icosahedron]", "Ni": "12 Co at 2.77 Å and 4 Hf at 2.89 Å"}, "lowest_mixture_of_other_formulas": [{"formula": "Hf6Co23", "space_group": "Fm-3m", "share_of_atoms": 0.537, "formation_energy_eV_per_atom": -0.211, "structure_is_from": "the Materials Project"}, {"formula": "Co", "share_of_atoms": 0.241}, {"formula": "HfNi3", "space_group": "R-3m", "share_of_atoms": 0.222, "formation_energy_eV_per_atom": -0.498, "structure_is_from": "the Materials Project"}], "energy_above_that_mixture_meV_per_atom": 97}, "run_times": {"relaxation_and_ground_state": ["The learned potential PET-OMat, first guess at the structure, which DFT may not use (6 atoms): 10 s on 4 vCPUs (AMD EPYC).", "r²SCAN single point (6 atoms, 5×5×5 k-mesh, spin-polarised): 14 s on 4 vCPUs (AMD EPYC).", "r²SCAN relaxation (6 atoms, 8×8×8 k-mesh, spin-polarised, 4 steps): 17 s on 4 vCPUs (AMD EPYC).", "r²SCAN relaxation, 2 runs (12 atoms, 256 k-points, spin-polarised): 27 s (7 steps) and 28 s (8 steps) on 16 vCPUs (AMD EPYC).", "r²SCAN single point, 8 runs: from 13 s (6 atoms, 9×9×9 k-mesh, light settings) to 85 s (12 atoms, 432 k-points, spin-polarised, light settings) on 4 vCPUs (Intel Xeon), summing to 5.1 min.", "r²SCAN single point, 5 runs (12 atoms, spin-polarised): from 13 s (432 k-points, light settings) to 28 s (784 k-points) on 16 vCPUs (AMD EPYC), summing to 1.8 min.", "r²SCAN relaxation (6 atoms, 8×8×8 k-mesh, spin-polarised, 9 steps): 3.0 min on 16 vCPUs (AMD EPYC).", "r²SCAN single point with band energies (6 atoms, 11×11×11 k-mesh, bands at 108 k-points, spin-polarised): 31 s on 4 vCPUs (AMD EPYC).", "r²SCAN single point with density of states (6 atoms, 6×6×6 k-mesh, 12×12×12 k-mesh for the density of states, spin-polarised): 15 s on 4 vCPUs (AMD EPYC).", "r²SCAN+SOC single point with density of states (6 atoms, 6×6×6 k-mesh, 12×12×12 k-mesh for the density of states): 23 s on 16 vCPUs (AMD EPYC).", "Together these used 2.1 vCPU-hours."]}}